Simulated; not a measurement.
{"molecule": "Hacnac", "what": "The cross section and rate for the ionisation of 4-methylamino-3-penten-2-one by electrons, with its polarisability, in the gas", "formula": "C6H11NO", "smiles": "C/C(NC)=C/C(C)=O", "about": "Each species is calculated as one molecule in vacuum, in its lowest form found. Molecules are chosen to fill series, and some have never been made.", "series": ["The ions of β-diketones and their imines, in the gas"], "method": {"structure": "The lowest form found of the neutral, a singlet, from starts that the learned potential OrbMol-v2 proposed. It was relaxed in ωB97X-D3(BJ), in PySCF.", "cross_section": "The binary-encounter-Bethe (BEB) model of Kim and Rudd (Phys. Rev. A 50, 3954), a formula with no fitted constant, on the binding and kinetic energies of Hartree–Fock orbitals from PySCF 2.15.1. Those are in def2-TZVP. The level with the largest share (99%) of the orbital that ωB97X-D3(BJ)'s ion lacks is moved to ωB97M-V's vertical ionisation energy, as is any that lies above that, and the others keep Hartree–Fock's energies, which are often too deep. The rates depend strongly on those levels, so they're rougher than the peak. It's the total over all the ions that a collision gives, but leaves out excitation followed by autoionisation. Orbitals of like energies are listed together.", "on_G₀W₀'s_levels": "The same sum, on ωB97X-D3(BJ)'s orbitals in that basis, with their binding energies from PySCF's G₀W₀ (density-fitted, by analytic continuation), and with no level moved. Each estimates a band of the photoelectron spectrum, without spin–orbit coupling, though beyond about 20 eV a real band often breaks up into satellites. Levels that DFT puts deeper than 40 eV only keep DFT's energies, and are marked so. A level's make-up is Löwdin's, in the free atoms' orbitals.", "dipole_and_polarisability": "ωB97M-V without its VV10 term, in PySCF, with all electrons in x2c-TZVPPall and diffuse functions. The polarisability is the electronic part alone, from the dipole in small static fields."}, "checks_against_measurements": ["On 13 measured peak cross sections of main-group molecules (etchants, CO2 and halides of Si, Ga, Ge and Sn), BEB on Hartree–Fock's levels is off by a mean of 1.54 Å² (20.6%), and it misses the limits that were set beforehand (20% in values, 50% in their differences, and 85% of those with the right sign). Its mean signed error is -9.8%, and its largest is 3.71 Å². Its differences between related molecules are 38% off, and 10 of the 11 that are clearly not zero have the right sign. On those 13, BEB on G₀W₀'s levels is off by 22.7%, and misses the limits too. On 7 more (alcohols, oxides of nitrogen and C2H2), which are too few to judge, the two are off by 12.5% and 20.6%, or 16.1% and 19.5% with a rough value for SiMe4.", "The rates, and the cross sections away from the peak, aren't checked.", "On 240 measured photoelectron bands up to 20 eV, of 50 small closed-shell molecules with no metal (matched in order), G₀W₀ is off by a mean of 0.24 eV (1.6%) and at most 1.0 eV, which passes the limit of 3% that was set beforehand. On 58 measured first bands of closed shells, many with heavy atoms, G₀W₀ is off by a mean of 0.15 eV (1.3%) and at most 0.5 eV, which passes the limit of 3% that was set beforehand. Radicals' aren't checked.", "On 16 measured polarisabilities (of hydrides, halides, three metallocenes and OsO4), ωB97M-V is off by a mean of 0.31 Å³ (3.6%), which passes the limit of 6% that was set beforehand, as do its trends. Its mean signed error is -2.2%, and its largest is 0.93 Å³. Its differences between related molecules are 11% off, and 23 of the 23 that are clearly not zero have the right sign."], "vertical_ionisation_energy_eV": {"ωB97M-V": 7.81, "PBE0-D3(BJ)": 7.75, "r²SCAN-D4": 7.7, "B2GP-PLYP-D3(BJ)": 7.89, "CCSD(T)": 7.86}, "Hartree–Fock_orbitals_[binding_eV,kinetic_eV,electrons]": [[8.3, 37.0, 2, "moved to the ionisation energy"], [10.6, 59.9, 2], [12.1, 42.5, 2], [13.4, 37.3, 2], [14.2, 35.2, 2], [14.6, 42.2, 2], [14.8, 37.4, 2], [15.3, 29.4, 2], [15.7, 27.8, 4], [15.8, 34.2, 2], [16.2, 42.2, 2], [17.2, 26.4, 2], [17.7, 45.5, 2], [18.3, 35.6, 2], [20.4, 41.0, 2], [21.5, 41.7, 2], [25.0, 40.0, 2], [26.3, 36.3, 2], [27.2, 39.8, 2], [28.9, 41.7, 2], [34.2, 50.3, 2], [36.6, 69.0, 2], [306.3, 435.9, 12], [423.8, 601.7, 2], [558.0, 794.4, 2]], "BEB_cross_section_Å²": {"8 eV": 0.0384, "10 eV": 0.482, "12 eV": 0.993, "15 eV": 2.08, "20 eV": 5.43, "30 eV": 11.0, "50 eV": 16.1, "70 eV": 17.5, "100 eV": 17.3, "200 eV": 14.0, "500 eV": 8.35, "1000 eV": 5.09}, "its_peak": {"eV": 80, "Å²": 17.6}, "BEB_rate_coefficient_for_Maxwellian_electrons_m³_per_s": {"kT = 2 eV": {"value": 5.9e-16, "with_the_methods'_highest_and_lowest_ionisation_energies": [5.6e-16, 6.2e-16]}, "kT = 3 eV": {"value": 3.7e-15, "with_the_methods'_highest_and_lowest_ionisation_energies": [3.6e-15, 3.8e-15]}, "kT = 5 eV": {"value": 2.1e-14, "with_the_methods'_highest_and_lowest_ionisation_energies": [2.1e-14, 2.2e-14]}, "kT = 10 eV": {"value": 1.1e-13, "with_the_methods'_highest_and_lowest_ionisation_energies": [1.1e-13, 1.1e-13]}}, "on_G₀W₀'s_levels": {"G₀W₀_levels_[binding_eV,kinetic_eV,electrons,make-up]": [[8.0, 40.4, 2, "53% C 2p, 28% N 2p"], [9.1, 62.5, 2, "69% O 2p, 22% C 2p"], [11.2, 44.0, 2, "33% C 2p, 27% N 2p"], [12.4, 36.4, 2, "49% C 2p, 21% O 2p"], [13.1, 37.1, 2, "66% C 2p, 25% H 1s"], [13.3, 49.0, 2, "40% C 2p, 34% O 2p"], [13.7, 37.1, 2, "50% C 2p, 31% H 1s"], [14.3, 30.3, 2, "56% C 2p, 36% H 1s"], [14.6, 33.8, 2, "64% C 2p, 25% H 1s"], [14.7, 28.7, 4, "61% C 2p, 28% H 1s"], [14.7, 40.8, 2, "56% C 2p"], [15.9, 26.7, 2, "56% C 2p, 22% H 1s"], [15.9, 44.5, 2, "40% C 2p, 23% O 2p"], [16.7, 36.1, 2, "47% C 2p, 23% N 2p"], [18.2, 40.7, 2, "45% C 2p"], [19.2, 41.3, 2, "26% C 2p, 25% N 2p"], [21.9, 41.1, 2, "42% C 2s, 25% H 1s"], [23.2, 37.3, 2, "40% C 2s, 27% H 1s"], [23.6, 41.1, 2, "48% C 2s, 23% C 2p"], [24.9, 42.4, 2, "54% C 2s"], [29.1, 51.9, 2, "42% N 2s, 26% C 2s"], [30.8, 68.5, 2, "51% O 2s, 22% C 2s"], [280.2, 435.5, 12, "99% C 1s", "DFT's"], [392.7, 601.3, 2, "100% N 1s", "DFT's"], [521.6, 793.8, 2, "100% O 1s", "DFT's"]], "BEB_cross_section_Å²": {"8 eV": 0.00603, "10 eV": 0.498, "12 eV": 1.16, "15 eV": 2.73, "20 eV": 6.94, "30 eV": 13.3, "50 eV": 18.8, "70 eV": 20.0, "100 eV": 19.6, "200 eV": 15.7, "500 eV": 9.31, "1000 eV": 5.66}, "its_peak": {"eV": 76, "Å²": 20.1}, "BEB_rate_coefficient_for_Maxwellian_electrons_m³_per_s": {"kT = 2 eV": 6.7e-16, "kT = 3 eV": 4.4e-15, "kT = 5 eV": 2.6e-14, "kT = 10 eV": 1.4e-13}, "agreement": "Its first level, at 7.97 eV, is 2% above ωB97M-V's vertical ionisation energy. Its peak is 14% above that on Hartree–Fock's levels, and its rate at kT = 3 eV is 21% above theirs."}, "in_ωB97M-V": {"dipole_moment_D": 3.54, "mean_polarisability_Å³": 14.1}, "atoms_in_ωB97X-D3(BJ)_Å": "C 0.000 0.000 0.000; C 1.205 0.758 0.486; N 0.993 1.949 1.071; C -0.302 2.560 1.277; C 2.481 0.243 0.334; C 3.659 0.943 0.783; C 5.012 0.302 0.531; O 3.622 2.052 1.344; H 0.299 -0.952 -0.457; H -0.556 0.589 -0.747; H -0.690 -0.211 0.832; H 1.849 2.411 1.379; H -0.953 1.947 1.922; H -0.831 2.744 0.328; H -0.153 3.528 1.773; H 2.592 -0.728 -0.148; H 5.649 0.437 1.417; H 5.498 0.826 -0.308; H 4.938 -0.766 0.280", "run_times": ["ωB97X-D3(BJ) relaxations of a neutral species, with its vibrations, and its single points in four functionals and with spin–orbit coupling, and its ions at that structure, its Hartree–Fock orbitals and its dipole in small fields, in PySCF (19 atoms): 527 s on 8 vCPUs (AMD EPYC).", "ωB97X-D3(BJ) single points of a neutral and its cation, with the neutral's Hartree–Fock orbitals and G0W0 levels, in PySCF (19 atoms): 155 s on 8 vCPUs (AMD EPYC)."]}